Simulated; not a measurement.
{"formula": "MgPt7Sb2", "space_group": "I4/mmm", "property": "Bader charges", "method": {"name": "r²SCAN, with Bader's analysis of the density", "program": "our DFT code", "known_error": "In our tests on over 100 crystals, our DFT code's and VASP's mean charges of an element differed by 0.01 e in the median, and by about 0.3 e at most, in perchlorates, where our DFT code's match a calculation with all the electrons."}, "notes": ["Sites are numbered by element in the order of the structure's list, and are given only where an element's atoms differ by 0.05 e or more.", "A Bader charge is not an oxidation state: in a salt it's usually smaller, and in an alloy it also counts how the atoms share the space.", "Our own script averages the atoms' charges, and gives any maximum of the density on a bond between two like atoms of a non-metal or metalloid to those atoms.", "Electrons between the atoms, as in an electride, count as an atom's unless the density has a maximum there.", "The values leave out spin–orbit coupling."], "structure": {"cell": {"a": 3.952, "c": 22.655}, "sites": [["Mg", "2a", 0, 0, 0], ["Pt", "2b", 0, 0, 0.5], ["Pt", "4d", 0, 0.5, 0.25], ["Pt", "8g", 0, 0.5, 0.0874], ["Sb", "4e", 0, 0, 0.3323]], "relaxed_in": "r²SCAN", "starting_structure": "a calculated one from the Alexandria database"}, "values": {"mean_charges_e": {"Mg": 1.67, "Pt": -0.52, "Sb": 0.97}, "charges_of_unlike_sites_e": {"Pt1": -0.58, "Pt2": -0.47, "Pt3": -0.52}, "mean_basin_volumes_Å3": {"Mg": 5.0, "Pt": 19.8, "Sb": 16.8}}, "ground_state": {"method": "r²SCAN", "program": "our DFT code", "energy_above_hull_meV_per_atom": 17, "magnetic_order": "none"}, "run_times": {"this_property": ["Our DFT code, r²SCAN single point with Bader charges (10 atoms, 675 k-points): 31 s on 4 vCPUs (AMD EPYC)."]}}